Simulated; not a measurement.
{"formula": "Sc3Zn4Ge4", "space_group": "C2/m", "property": "orbital make-up of the electronic states", "method": {"name": "r²SCAN, with Löwdin's projections of the states", "program": "our DFT code", "known_error": "In our tests on 61 crystals, our DFT code and VASP agreed within 0.05 eV on a centre and 1 point on a share nine times in ten, but another choice of orbitals often changes a share by 10 to 60% of itself, and typically moves a centre by 0.1 eV, or by 0.3 for an early metal's d and 0.7 for a metal's p."}, "notes": ["Our DFT code projects the states on free atoms' orbitals, made orthogonal by Löwdin's method, and our own script averages over energy, so counts and shares are approximate.", "A shell's centre is the mean energy of the middle 80% of its filled states, over all its element's atoms, and its marks are the means around their 10% and 90% points. Its count includes its share of the bonds, so a formally empty shell has one too.", "In our tests against measurement (in arXiv:1505.05245 and arXiv:2007.11150), r²SCAN put the d states of Zn and Cd 1.6 to 3.2 eV too high.", "Energies are from the Fermi level, and states are counted down to −17 eV. A shell may have gaps between its marks, so its centre is a mean and needn't be a level. Weight in a distant band can pull a mark far out, and the centre too.", "Densities of states are of both spins, and are converged to about 5%, except beside narrow peaks and in dips. Those at the Fermi level are averaged over about 0.1 eV, so beside a steep edge they take in its tail.", "The rest of the states lies in shells that aren't named, such as most elements' outer s, or in no orbital, as between the atoms. Most metals' empty p shells aren't projected on, so their neighbours' counts and shares take in part of that weight.", "The d shell of Sc is wide enough to take in part of the neighbours' states, so its weight in the filled states and at the Fermi level can be too high."], "values": {"filled_shells": {"Sc 3d": {"electrons_per_atom": 2.0, "centre_eV": -2.16, "lower_mark_eV": -6.9, "upper_mark_eV": -0.3}, "Zn 3d": {"electrons_per_atom": 9.9, "centre_eV": -8.24, "lower_mark_eV": -8.6, "upper_mark_eV": -7.8}, "Ge 4s": {"electrons_per_atom": 1.5, "centre_eV": -9.54, "lower_mark_eV": -11.5, "upper_mark_eV": -4.5}, "Ge 4p": {"electrons_per_atom": 3.7, "centre_eV": -3.67, "lower_mark_eV": -7.4, "upper_mark_eV": -1.5}}, "states_at_the_fermi_level_per_eV_per_atom": 0.29, "mean_states_per_eV_per_atom_in_ranges_from_the_fermi_level": {"−1.5 to 0 eV": 0.29, "−0.3 to 0 eV": 0.32, "0 to 0.3 eV": 0.31, "0 to 1.5 eV": 0.56}, "shares_at_the_fermi_level_percent": {"Sc 3d": 63, "Ge 4p": 16, "Ge 4s": 2, "Zn 3d": 1, "the rest": 17}, "states_at_the_fermi_level_per_eV_per_atom_of_its_element": {"Sc 3d": 0.68, "Zn 3d": 0.009, "Ge 4s": 0.018, "Ge 4p": 0.13}}, "structure": {"cell": {"a": 14.912, "b": 4.002, "c": 6.823, "beta": 110.06}, "sites": [["Sc", "2a", 0, 0, 0], ["Sc", "4i", 0.1236, 0, 0.601], ["Zn", "4i", 0.3341, 0, 0.6586], ["Zn", "4i", 0.3455, 0, 0.0464], ["Ge", "4i", 0.2182, 0, 0.209], ["Ge", "4i", 0.4976, 0, 0.6849]], "relaxed_in": "r²SCAN", "starting_structure": "a calculated one from the Alexandria database"}, "ground_state": {"method": "r²SCAN", "program": "our DFT code", "energy_above_hull_meV_per_atom": 93, "magnetic_order": "none"}, "notes_on_the_results": {"notes": ["Within 1.5 eV of the Fermi level the density of states, per eV and atom and averaged over about 0.1 eV, is highest (0.85) at the upper end of that range. Within 1.5 eV of the Fermi level it is lowest (0.16) at −1.10 eV.", "The remaining notes are on the crystal's structure and ground state.", "The crystal's relaxation began in space group P-1 with 11 atoms in the primitive cell, and ended within 0.03 Å of the higher symmetry of space group C2/m."]}, "run_times": {"this_property": ["Our DFT code, r²SCAN single point with density of states (11 atoms, 270 k-points, 1,700-point k-mesh for the density of states): 64 s on 16 vCPUs (AMD EPYC)."]}}